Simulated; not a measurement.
{"formula": "La2ZrO5", "space_group": "Pnma", "property": "Seebeck coefficient against doping and temperature", "of": {"carriers": "holes"}, "method": {"name": "Boltzmann equation at a constant relaxation time, on r²SCAN's bands with spin–orbit coupling", "program": "The DFT code and BoltzTraP2 26.3.1", "known_error": "In our only tests with gaps over 1 eV in r²SCAN, on three oxides and TiCoSb, whose gaps reach 2.2 eV, it fell short of all 14 measured coefficients, typically by a third. Our checks add no k-points between the lines that a note describes, so a value can occasionally be off by several times what they show, above all where many bands cross near an edge, as in a supercell."}, "notes": ["Each mass is that of one parabolic band with as many holes and the same conductivity or Seebeck coefficient.", "The values without an axis are for grains of all orientations side by side.", "While one sign of carrier conducts, the coefficient depends on how the relaxation time changes with energy, and not on its length. The second set of values has scattering in proportion to the density of states, which in doped crystals missed measurements by more, nearly always falling short, and sometimes had the wrong sign.", "The highest power factor is sought among the dopings of 10¹⁷ to 10²¹ per cm³ that give the coefficient the carriers' own sign, and leave the Fermi level within 0.5 eV of the gap.", "Doping only moves the Fermi level in the static crystal's bands, which is crude at 10²¹ per cm³. Phonon drag and polarons are left out, and whether the crystal can be so doped or so heated isn't calculated.", "The remaining notes are on the crystal's structure and ground state.", "The gap in r²SCAN is typically 20 to 30% too narrow, by our tests."], "structure": {"cell": {"a": 7.765, "b": 3.907, "c": 16.525}, "sites": [["La", "4c", 0.1159, 0.25, 0.0832], ["La", "4c", 0.1322, 0.25, 0.7433], ["Zr", "4c", 0.1236, 0.25, 0.4289], ["O", "4c", 0.2882, 0.25, 0.3323], ["O", "4c", 0.3516, 0.25, 0.4986], ["O", "4c", 0.3922, 0.25, 0.6738], ["O", "4c", 0.4059, 0.25, 0.9671], ["O", "4c", 0.413, 0.25, 0.1518]], "relaxed_in": "r²SCAN", "starting_structure": "a calculated one from the Alexandria database"}, "values": {"net_doping_per_cm3": [1e+18, 1e+19, 1e+20, 1e+21], "seebeck_coefficient_microvolt_per_K": {"300 K": [700, 502, 306, 120], "600 K": [769, 571, 373, 177], "900 K": [812, 614, 416, 220]}, "seebeck_coefficient_with_scattering_by_density_of_states_microvolt_per_K": {"300 K": [615, 418, 225, 69], "600 K": [714, 516, 319, 130], "900 K": [768, 569, 371, 177]}, "seebeck_coefficient_by_axis_microvolt_per_K": {"a": {"300 K": [678, 480, 287, 120], "600 K": [768, 570, 372, 181], "900 K": [817, 618, 420, 226]}, "b": {"300 K": [707, 509, 316, 145], "600 K": [792, 594, 396, 202], "900 K": [833, 635, 436, 240]}, "c": {"300 K": [710, 512, 314, null], "600 K": [null, null, null, null], "900 K": [null, null, null, null]}}, "conductivity_over_relaxation_time_1e18_per_ohm_m_s": {"300 K": [0.007, 0.07, 0.69, 5.9], "600 K": [0.0044, 0.043, 0.43, null], "900 K": [null, null, null, null]}, "conductivity_over_relaxation_time_by_axis_1e18_per_ohm_m_s": {"a": {"300 K": [0.0065, 0.064, 0.61, 4.7], "600 K": [0.0037, 0.037, 0.36, 3.1], "900 K": [0.0025, 0.025, 0.25, 2.3]}, "b": {"300 K": [0.0034, 0.034, 0.33, 2.9], "600 K": [0.0024, 0.024, 0.24, 2.2], "900 K": [0.0018, 0.018, 0.18, 1.7]}, "c": {"300 K": [0.011, 0.11, 1.1, null], "600 K": [null, null, null, null], "900 K": [null, null, null, null]}}, "fermi_level_below_the_valence_band_top_eV": {"300 K": [-0.14, -0.08, -0.02, 0.06], "600 K": [-0.36, -0.24, -0.12, 0.01], "900 K": [-0.59, -0.41, -0.23, -0.05]}, "conductivity_mass_in_electron_masses": {"300 K": [4.0, 4.0, 4.1, 4.8], "600 K": [6.5, 6.5, 6.6, null], "900 K": [null, null, null, null]}, "seebeck_mass_in_electron_masses": {"300 K": [4.9, 4.9, 5.0, 4.5], "600 K": [4.2, 4.2, 4.2, 3.9], "900 K": [3.9, 3.9, 3.9, 3.8]}, "highest_power_factor_over_relaxation_time_1e10_W_per_m_K2_s": {"300 K": 10, "600 K": null, "900 K": null}, "doping_at_that_power_factor_per_cm3": {"300 K": 5e+20, "600 K": null, "900 K": null}, "seebeck_coefficient_at_that_power_factor_microvolt_per_K": {"300 K": 173, "600 K": null, "900 K": null}, "gap_of_these_bands_eV": 4.24}, "ground_state": {"method": "r²SCAN", "program": "dft", "energy_above_hull_meV_per_atom": 20, "magnetic_order": "none"}, "notes_on_the_results": {"notes": ["The bands have a gap of 4.24 eV, against a gap of 4.25 eV without spin–orbit coupling. r²SCAN puts empty f bands too low and filled ones too high, so these results would be unreliable if the narrow f bands of La lay near a band edge, which this calculation doesn't tell.", "The sums count the calculated bands' states within 1.2 eV of the band edges, with BoltzTraP2's limit on the Fermi function's argument (fd._FD_XMAX) set to 60. For the second set, our script finds the mean squared velocity at each energy in bins of 0.005 meV, on up to eight randomly shifted k-meshes.", "BoltzTraP2 interpolated the bands from 342 k-points that symmetry leaves distinct, and misses further points near the edges by about 1 meV. The crystal's lattice planes lie up to 16.5 Å apart, so each k-point near a band edge was put on a line of 16 across the zone, at right angles to those planes. As a check, the sums were repeated with lines of half as many, and with a Fourier series that is smoother from one line to the next, each time with other random shifts. That changes the given tables of Seebeck coefficients and conductivities by 5% or less, with a coefficient's size taken as at least 86 μV/K and at most 500. Any that it changes by over 5%, or doesn't give, is null, as is an axis's coefficient wherever its conductivity is. So is any mass or power factor that rests on one, or itself changes by over 10%, or whose best doping isn't settled."]}, "run_times": {"this_property": ["r²SCAN+SOC single point with band energies, 3 runs (32 atoms, 16 k-points): from 13 s (bands at 4 k-points) to 2.1 min (bands at 93 k-points) on 16 vCPUs, summing to 3.2 min.", "r²SCAN+SOC single point with band energies, 2 runs (32 atoms, 16 k-points): 3.8 min (bands at 129 k-points) and 4.2 min (bands at 130 k-points) on 16 vCPUs (Intel Xeon).", "BoltzTraP2, band interpolation and Boltzmann transport, 3 runs (32 atoms, 39 bands): from 28 s (189 irreducible k-points) to 42 s (342 irreducible k-points) on 4 vCPUs (AMD EPYC), summing to 1.8 min.", "Together these used 3.1 vCPU-hours."]}}